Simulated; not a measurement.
{"formula": "Zr3NiAl2N", "space_group": "Fd-3m", "property": "electric field gradients and quadrupole couplings", "method": {"name": "r²SCAN", "program": "our DFT code", "known_error": "In our tests on 74 crystals, 83 quadrupole couplings of various elements lay typically 10% from the measured ones, and within 25% four times in five, though small ones can be far off."}, "notes": ["The gradients are for atoms at rest. Vzz is the tensor's principal value of largest size. A coupling is the size of eQVzz/h, for the isotope's tabulated quadrupole moment Q (Stone, IAEA, INDC(NDS)-0833, 2021).", "The gradient at Ni is less sure than the known error says. In our repeats of gradients over 0.3 × 10²¹ V/m² that passed our other checks, our DFT code's and VASP's sizes differed by over a quarter at 17 of 48 sites of Ni and 12 of 44 of Ir, against 4% of all others."], "caution": "Some of these results are doubtful; see the notes after them.", "values": {"sites": {"Zr": {"Vzz_1e21_V_per_m2": -4.6, "asymmetry": 0.3, "isotope": "91Zr", "quadrupole_coupling_size_MHz": 19.6, "highest_NQR_line_MHz": 5.77}, "Ni": {"Vzz_1e21_V_per_m2": -2.17, "asymmetry": 0.0, "isotope": "61Ni", "quadrupole_coupling_size_MHz": 8.51, "highest_NQR_line_MHz": 4.26}, "Al": {"Vzz_1e21_V_per_m2": -0.27, "asymmetry": 0.0, "Vzz_axis": "along ⟨111⟩", "isotope": "27Al", "quadrupole_coupling_size_MHz": 0.97, "highest_NQR_line_MHz": 0.291}, "N": {"Vzz_1e21_V_per_m2": -0.81, "asymmetry": 0.0, "isotope": "14N", "quadrupole_coupling_size_MHz": 0.401, "highest_NQR_line_MHz": 0.301}}}, "structure": {"origin_choice": 2, "cell": {"a": 12.02}, "sites": [["Zr", "48f", 0.4351, 0.125, 0.125], ["Ni", "16c", 0, 0, 0], ["Al", "32e", 0.204, 0.204, 0.204], ["N", "16d", 0.5, 0.5, 0.5]], "relaxed_in": "r²SCAN", "starting_structure": "a guess, made by putting other elements into another crystal's structure, and relaxing or resizing it with learned potentials"}, "ground_state": {"method": "r²SCAN", "program": "our DFT code", "energy_above_hull_meV_per_atom": 0, "magnetic_order": "none"}, "notes_on_the_results": {"notes": ["Among the atoms of Al, Vzz lies along 4 different directions.", "By Löwdin's projections, Al's p orbital along the axis of Vzz holds 0.84 electrons, and the two across it 0.89 each on average. These counts move charge from anions to cations, so they compare only between sites with like neighbours, and to about 0.03 electron. In our tests an imbalance of under 0.2 electron followed the gradient poorly.", "At Zr, Ni and N, a coarser mesh of k-points may change the gradient by up to a quarter, or by 0.04 × 10²¹ V/m² where it is small."]}, "run_times": {"this_property": ["Our DFT code, r²SCAN single point with electric field gradients (28 atoms, 6×6×6 k-mesh): 6 s on 16 vCPUs (AMD EPYC).", "Our DFT code, r²SCAN single point with electric field gradients (28 atoms, 5×5×5 k-mesh): 29 s on 4 vCPUs (Intel Xeon).", "Our DFT code, r²SCAN single point (28 atoms, 6×6×6 k-mesh): 12 s on 16 vCPUs (AMD EPYC).", "Together these used 6.7 vCPU-minutes."]}}